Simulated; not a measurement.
{"formula": "CuAlBr4", "space_group": "P-42c", "property": "point defect", "of": {"defect": "Br vacancy"}, "method": {"name": "HSE06 supercell at one k-point, with the atoms held where r²SCAN+rVV10 left them after a search in PBEsol, and corrected for its size", "program": "VASP 6.6.1, with our DFT code for the band gap and the permittivities, and pydefect 0.10.1 for the correction", "known_error": "Seven anion vacancies' levels were 0.5 eV from measured ones on average."}, "notes": ["Charges from +1 to −1 were calculated, in a supercell of 48 atoms whose images lie 11.2 Å apart. There, at one mean-value k-point, away from Γ, VASP relaxed seven defect structures with PBEsol, and then, with r²SCAN+rVV10, the best at each charge that the defect held. A relaxation stops, often at its first step in the second functional, once it is predicted to gain under 4 meV more in the first or 8 meV in the second, and that gain is counted. One that runs out of steps may have up to 50 meV left. The size correction (after Kumagai and Oba) uses a static permittivity of 4.6 to 5.6 by axis.", "Only the nearest neighbours are listed, so longer bonds may be left out.", "The remaining notes are on the crystal's structure and ground state.", "r²SCAN+rVV10 puts Cu's and Ag's filled d levels too high, so such a compound's gap is typically 1 to 2 eV too narrow, and can close."], "caution": "Some of these results are doubtful; see the notes after them.", "structure": {"cell": {"a": 5.617, "c": 10.573}, "sites": [["Cu", "2e", 0, 0, 0], ["Al", "2b", 0.5, 0, 0.25], ["Br", "8n", 0.2479, 0.265, 0.6267]], "relaxed_in": "r²SCAN+rVV10", "starting_structure": "a measured one from the Crystallography Open Database"}, "values": {"host_band_gap_eV": 3.99, "stable_charges": [1, -1], "further_charges_may_be_stable": true, "transition_levels": [{"charges": "+1/-1", "above_valence_band_eV": 1.88, "below_conduction_band_eV": 2.11}]}, "ground_state": {"method": "r²SCAN+rVV10", "program": "our DFT code", "energy_above_hull_meV_per_atom": 0, "magnetic_order": "none"}, "notes_on_the_results": {"notes": ["VASP then ran HSE06 on three of the defect's structures and on the perfect cell, with the atoms held. Those are the states that were stable in r²SCAN or might become so, and the hybrid hasn't tested any other charge. The valence-band top is the perfect cell's highest level, moved by r²SCAN's step from its k-point to the true top, and the gap of 4.0 eV is HSE06's by our DFT code.", "As the Fermi level rises through the gap, the defect's charge goes from +1 to −1. (+1/−1) lies 1.88 eV above the valence-band top and 2.11 eV below the conduction-band bottom. It takes more than one electron at once, but there the charge 0 lies 0.07 eV higher, so near that a negative U isn't shown.", "Counting from the valence-band top, the study from r²SCAN+rVV10's energies, in the same gap, has (+1/−1) at 1.86 eV.", "At a charge of +1, one Al atom nearby moves 1.3 Å away from the site, and then has 3 Br at 2.28 Å and 1 Cu at 2.60 Å. At a charge of −1, one Cu atom nearby moves 1.0 Å towards the site, and then has 1 Al at 2.32 Å and 3 Br at 2.57 to 2.82 Å.", "HSE06 often makes so wide a gap too narrow, by a few tenths of an eV or, in the widest, by over 2 eV, so levels may lie further from one edge or both than is given, and one just inside the true gap may be missed."]}, "run_times": {"this_property": ["Our DFT code, r²SCAN single point, 2 runs (12 atoms): 8 s (36 k-points) and 15 s (128 k-points) on 4 vCPUs (AMD EPYC).", "Our DFT code, r²SCAN single point with band energies, 3 runs (12 atoms): from 6 s (36 k-points, bands at 6 k-points) to 17 s (36 k-points, bands at 43 k-points) on 4 vCPUs (AMD EPYC), summing to 37 s.", "Our DFT code, HSE06 single point with band energies (12 atoms, 32 k-points, bands at 1 k-point): 52 s on 16 vCPUs (AMD EPYC).", "Our DFT code, r²SCAN DFPT Γ-point phonons, permittivity and Born charges with their ground state (12 atoms, 75 k-points, further k-points of its own for the field's response): 38 s on 16 vCPUs (AMD EPYC).", "pydefect, finite-size charge corrections, 8 runs: 2 to 3 s each on 4 vCPUs (AMD EPYC), summing to 18 s.", "Its runs, timed or not, include those on the perfect crystal, and the semilocal search for the defect's structures."]}}